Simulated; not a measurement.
{"formula": "UI3Cl", "space_group": "C2/m", "property": "Bader charges", "method": {"name": "r²SCAN+rVV10, with Bader's analysis of the density", "program": "our DFT code", "known_error": "In our tests on over 100 crystals, our DFT code's and VASP's mean charges of an element differed by 0.01 e in the median, and by about 0.3 e at most, in perchlorates, where our DFT code's match a calculation with all the electrons."}, "notes": ["A Bader charge is not an oxidation state: in a salt it's usually smaller, and in an alloy it also counts how the atoms share the space.", "Our own script averages the atoms' charges, and gives any maximum of the density on a bond between two like atoms of a non-metal or metalloid to those atoms.", "The values leave out spin–orbit coupling.", "The remaining notes are on the crystal's structure and ground state.", "A partly filled 5f shell has several states in r²SCAN, and a calculation can end in one that is up to 0.1 eV per atom above the lowest, with another gap and another ranking of the magnetic orders.", "The ground state's moments on uranium are the spins alone, without the orbital moments that spin–orbit coupling brings. The real moments on uranium, and their order, may be quite different, or they may vanish.", "r²SCAN puts the filled 5f levels of uranium too high and the empty ones too low, so the real gap may be much wider than r²SCAN's, as it was by 1.5 to 2 eV in our tests of three dioxides.", "With spin–orbit coupling a gap in r²SCAN+rVV10 is usually too narrow, so it needn't be nearer the real one than the gap without.", "r²SCAN+rVV10 can choose the wrong magnetic order, or give one to a crystal that really has none."], "caution": "The crystal's structure or ground state is in some doubt; see the notes after the results.", "values": {"mean_charges_e": {"U": 2.07, "I": -0.5, "Cl": -0.57}, "mean_basin_volumes_Å3": {"U": 21.2, "I": 45.5, "Cl": 33.8}}, "structure": {"cell": {"a": 11.968, "b": 9.473, "c": 6.91, "beta": 101.8}, "sites": [["U", "4i", 0.1987, 0, 0.4331], ["I", "4i", 0.0751, 0, 0.7779], ["I", "8j", 0.1313, 0.3027, 0.2805], ["Cl", "4i", 0.3358, 0, 0.2067]], "relaxed_in": "r²SCAN+rVV10", "starting_structure": "a calculated one, made by putting other elements into a structure from the Materials Project or the Crystallography Open Database and relaxing it with the learned potential PET-OMat"}, "ground_state": {"method": "r²SCAN+rVV10", "program": "our DFT code", "energy_above_hull_meV_per_atom": 10, "magnetic_order": "ferromagnetic", "kind_of_order_is_decided_in_this_method": false}, "notes_on_the_results": {"notes": ["The remaining notes are on the crystal's structure and ground state.", "The magnetic order is undecided, since the lowest states are too close to rank with confidence.", "The magnetic order is in doubt, since the runs that ranked the orders may have filled the orbitals differently."]}, "run_times": {"this_property": ["Our DFT code, r²SCAN+rVV10 single point with Bader charges (10 atoms, 120 k-points, spin-polarised): 8.8 min on 16 vCPUs (Intel Xeon)."]}}